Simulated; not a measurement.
{"formula": "YRu4B4", "space_group": "I4_1/acd", "property": "surface energy and work function", "of": {"face": "(1 1 0)", "terminations": ["RuB, with Y at 0.15 Å beneath it as cut", "B, with Ru at 0.24 Å beneath it as cut"]}, "method": {"name": "r²SCAN on a slab", "program": "dft", "known_error": "In our r²SCAN tests, work functions were 0.2 eV too low on average and up to 0.7 (37 faces of 16 crystals), and five elements' mean surface energies within 21% of measurement; compounds' are untested."}, "notes": ["The surface stress is rough: in our test on one face of a metal, it went from 0.8 to 1.9 N/m with the mesh and the thickness.", "The slab's two sides differ, so its energy and stress are their means, and any pair of numbers is in the order of the terminations.", "The slab is bare and stoichiometric. A learned potential (PET-OMat) chose its cut and starting positions, from which r²SCAN relaxed it, with its middle held. A reconstruction may have been missed, and no other thickness was tried."], "values": {"mean_surface_energy_J_per_m2": 2.47, "work_function_eV": [3.82, 4.36], "mean_tensile_surface_stress_averaged_over_directions_N_per_m": 1.4, "outer_atoms_move_out_from_slab_middle_A": [{"Ru": -0.06, "B": -0.22}, {"B": -0.21}]}, "structure": {"origin_choice": 2, "cell": {"a": 7.447, "c": 14.992}, "sites": [["Y", "8b", 0, 0.25, 0.125], ["Ru", "32g", 0.1153, 0.102, 0.4366], ["B", "32g", 0.1413, 0.0829, 0.2937]], "relaxed_in": "r²SCAN", "starting_structure": "a measured one from the Crystallography Open Database", "slab": {"atoms": 72, "thickness_A": 10.5, "surface_cell": {"a": 9.16, "b": 9.16, "gamma": 109.8}}}, "ground_state": {"method": "r²SCAN", "program": "dft", "energy_above_hull_meV_per_atom": 0, "magnetic_order": "none"}, "notes_on_the_results": {"notes": ["The cut breaks 20.3 Ru–B (2.12 to 2.28 Å), 17.7 Y–B (2.96 to 3.19 Å), 17.7 Y–Ru (2.91 to 3.21 Å), 15.2 Ru–Ru (2.70 to 3.10 Å) and 2.5 B–B (1.80 Å) bonds per nm², for the two new faces together.", "Another cut of this face gives 2.64 J/m², as the mean of its two sides."]}, "run_times": {"this_property": ["The learned potential PET-OMat, first guess at the structure, which DFT may not use (36 atoms): 13 s on 4 vCPUs (AMD EPYC).", "The learned potential PET-OMat, screening and relaxations of candidate slabs, 4 runs: from 58 s (at most 112 atoms, 1 face) to 8.2 min (at most 200 atoms, 6 faces) on 16 vCPUs, summing to 12 min.", "r²SCAN relaxation in a fixed cell, 6 runs (72 atoms, cell with vacuum): from 45 s (25 k-points, 5 steps) to 1.8 min (25 k-points, 6 steps) on 16 vCPUs, summing to 8.8 min.", "r²SCAN single point, 10 runs: from 51 s (36 atoms, 576 k-points) to 3.3 min (36 atoms, 480 k-points) on 16 vCPUs, summing to 17 min.", "Together these used 10 vCPU-hours.", "These runs were for 6 cuts of its faces together."]}}